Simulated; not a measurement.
{"molecule": "As(CF3)2", "what": "The cross section and rate for the ionisation of bis(trifluoromethyl)arsenic by electrons, with its polarisability, in the gas", "formula": "C2AsF6", "ligands": {"CF3": "trifluoromethyl"}, "about": "Each species is calculated as one molecule in vacuum, in its lowest form found. Molecules are chosen to fill series, and some have never been made.", "series": ["The ions of M(CF3)2, in the gas", "The ions of AsX2, in the gas", "The ions of AsH₂₋ₙ(CF3)ₙ, in the gas", "The ions of As(CF3)ₙ, in the gas"], "method": {"structure": "The lowest form found of the neutral, a doublet, from starts that the learned potential OrbMol-v2 proposed. It was relaxed in ωB97X-D3(BJ), in PySCF.", "cross_section": "The binary-encounter-Bethe (BEB) model of Kim and Rudd (Phys. Rev. A 50, 3954), a formula with no fitted constant, on the binding and kinetic energies of Hartree–Fock orbitals from PySCF 2.15.1. Those are in def2-TZVP. The level with the largest share (95%) of the orbital that ωB97X-D3(BJ)'s ion lacks is moved to ωB97M-V's vertical ionisation energy, as is any that lies above that, and the others keep Hartree–Fock's energies, which are often too deep. The rates depend strongly on those levels, so they're rougher than the peak. It's the total over all the ions that a collision gives, but leaves out excitation followed by autoionisation. Orbitals of like energies are listed together. Atoms beyond Ne have that basis uncontracted, and SBKJC core potentials, after Huo and Kim (Chem. Phys. Lett. 319, 576). Ionisation from those cores is left out.", "on_G₀W₀'s_levels": "The same sum, on ωB97X-D3(BJ)'s orbitals in that basis, with their binding energies from PySCF's G₀W₀ (density-fitted, by analytic continuation), and with no level moved. Each estimates a band of the photoelectron spectrum, without spin–orbit coupling, though beyond about 20 eV a real band often breaks up into satellites. Levels that DFT puts deeper than 40 eV only keep DFT's energies, and are marked so. A level's make-up is Löwdin's, in the free atoms' orbitals. Each spin has levels of its own, which only roughly stand for the ion's multiplets.", "dipole_and_polarisability": "ωB97M-V without its VV10 term, in PySCF, with all electrons in x2c-TZVPPall and diffuse functions. The polarisability is the electronic part alone, from the dipole in small static fields."}, "checks_against_measurements": ["On 13 measured peak cross sections of main-group molecules (etchants, CO2 and halides of Si, Ga, Ge and Sn), BEB on Hartree–Fock's levels is off by a mean of 1.54 Å² (20.6%), and it misses the limits that were set beforehand (20% in values, 50% in their differences, and 85% of those with the right sign). Its mean signed error is -9.8%, and its largest is 3.71 Å². Its differences between related molecules are 38% off, and 10 of the 11 that are clearly not zero have the right sign. On those 13, BEB on G₀W₀'s levels is off by 22.7%, and misses the limits too. On 7 more (alcohols, oxides of nitrogen and C2H2), which are too few to judge, the two are off by 12.5% and 20.6%, or 16.1% and 19.5% with a rough value for SiMe4.", "The rates, and the cross sections away from the peak, aren't checked.", "On 240 measured photoelectron bands up to 20 eV, of 50 small closed-shell molecules with no metal (matched in order), G₀W₀ is off by a mean of 0.24 eV (1.6%) and at most 1.0 eV, which passes the limit of 3% that was set beforehand. On 58 measured first bands of closed shells, many with heavy atoms, G₀W₀ is off by a mean of 0.15 eV (1.3%) and at most 0.5 eV, which passes the limit of 3% that was set beforehand. Radicals' aren't checked.", "On 16 measured polarisabilities (of hydrides, halides, three metallocenes and OsO4), ωB97M-V is off by a mean of 0.31 Å³ (3.6%), which passes the limit of 6% that was set beforehand, as do its trends. It had no case like this one, so this counts as unchecked."], "vertical_ionisation_energy_eV": {"ωB97M-V": 10.14, "PBE0-D3(BJ)": 10.22, "r²SCAN-D4": 10.24, "B2GP-PLYP-D3(BJ)": 10.23, "CCSD(T)": 10.23}, "Hartree–Fock_orbitals_[binding_eV,kinetic_eV,electrons]": [[11.2, 18.1, 1, "moved to the ionisation energy"], [12.2, 33.1, 1], [12.6, 36.7, 1], [13.9, 58.7, 2], [18.2, 94.0, 6], [18.5, 90.4, 6], [19.0, 59.6, 1], [19.7, 84.7, 8], [20.1, 62.7, 1], [22.2, 68.2, 2], [22.7, 74.8, 8], [24.1, 52.1, 1], [24.8, 54.4, 1], [26.6, 79.9, 2], [27.5, 64.8, 1], [27.9, 53.4, 1], [44.9, 105.3, 8], [47.4, 91.6, 4], [313.6, 436.5, 4], [717.1, 1013.4, 12]], "BEB_cross_section_Å²": {"12 eV": 0.162, "15 eV": 0.651, "20 eV": 1.67, "30 eV": 4.82, "50 eV": 8.62, "70 eV": 10.2, "100 eV": 11.0, "200 eV": 10.0, "500 eV": 6.63, "1000 eV": 4.22}, "its_peak": {"eV": 111, "Å²": 11.0}, "BEB_rate_coefficient_for_Maxwellian_electrons_m³_per_s": {"kT = 2 eV": {"value": 1e-16, "with_the_methods'_highest_and_lowest_ionisation_energies": [9.9e-17, 1e-16]}, "kT = 3 eV": {"value": 9.3e-16, "with_the_methods'_highest_and_lowest_ionisation_energies": [9e-16, 9.3e-16]}, "kT = 5 eV": {"value": 7.2e-15, "with_the_methods'_highest_and_lowest_ionisation_energies": [7.1e-15, 7.2e-15]}, "kT = 10 eV": {"value": 4.8e-14, "with_the_methods'_highest_and_lowest_ionisation_energies": [4.8e-14, 4.8e-14]}}, "on_G₀W₀'s_levels": {"G₀W₀_levels_[binding_eV,kinetic_eV,electrons,make-up]": [[10.3, 20.7, 1, "91% As 4p"], [11.6, 41.0, 1, "48% As 4p, 23% F 2p"], [11.9, 43.1, 1, "47% As 4p, 26% F 2p"], [12.7, 65.1, 2, "48% F 2p, 24% As 4p"], [15.5, 96.6, 4, "100% F 2p"], [16.0, 93.1, 5, "99% F 2p"], [16.3, 89.8, 3, "97% F 2p"], [17.2, 59.1, 1, "63% F 2p, 34% As 4s"], [17.2, 85.2, 8, "99% F 2p"], [17.7, 60.4, 1, "64% F 2p, 29% As 4s"], [19.7, 62.9, 2, "62% F 2p, 26% C 2p"], [20.5, 76.6, 8, "74% F 2p"], [21.9, 57.9, 2, "48% F 2p, 22% C 2p"], [23.7, 83.5, 2, "56% F 2p, 21% F 2s"], [24.1, 56.6, 1, "30% F 2p, 20% C 2s"], [24.2, 47.2, 1, "27% As 4s, 22% F 2p"], [38.4, 105.7, 8, "82% F 2s"], [41.1, 89.9, 4, "69% F 2s, 20% C 2s"], [286.9, 436.0, 4, "100% C 1s", "DFT's"], [675.2, 1012.8, 12, "100% F 1s", "DFT's"]], "BEB_cross_section_Å²": {"12 eV": 0.148, "15 eV": 0.711, "20 eV": 2.37, "30 eV": 6.33, "50 eV": 10.6, "70 eV": 12.4, "100 eV": 13.1, "200 eV": 11.8, "500 eV": 7.66, "1000 eV": 4.86}, "its_peak": {"eV": 106, "Å²": 13.1}, "BEB_rate_coefficient_for_Maxwellian_electrons_m³_per_s": {"kT = 2 eV": 1.1e-16, "kT = 3 eV": 1.1e-15, "kT = 5 eV": 9.3e-15, "kT = 10 eV": 6.2e-14}, "agreement": "Its first level, at 10.34 eV, is 2% above ωB97M-V's vertical ionisation energy without its spin–orbit shift. Its peak is 19% above that on Hartree–Fock's levels, and its rate at kT = 3 eV is 23% above theirs."}, "in_ωB97M-V": {"dipole_moment_D": 1.93, "mean_polarisability_Å³": 9.06}, "atoms_in_ωB97X-D3(BJ)_Å": "As 0.000 0.000 0.000; F -1.682 -0.239 2.235; C -0.501 -0.711 1.811; F 0.434 -0.309 2.694; F -0.555 -2.050 1.860; F -1.427 -0.639 -2.259; C -1.387 -1.070 -0.984; F -1.094 -2.379 -1.011; F -2.619 -0.937 -0.472", "run_times": ["ωB97X-D3(BJ) relaxations of a neutral species, with its vibrations, and its single points in four functionals and with spin–orbit coupling, and its ions at that structure, its Hartree–Fock orbitals and its dipole in small fields, in PySCF (9 atoms): 1,185 s on 8 vCPUs (AMD EPYC).", "ωB97X-D3(BJ) single points of a neutral and its cation, with the neutral's Hartree–Fock orbitals and G0W0 levels, in PySCF (9 atoms): 205 s on 8 vCPUs (AMD EPYC)."]}